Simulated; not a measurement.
{"formula": "GdMnGe2O7", "space_group": "Cmme", "property": "lattice thermal conductivity", "of": {"temperature_K": 300}, "method": {"name": "the phonons' Boltzmann equation with three-phonon, four-phonon and isotope scattering but none by spins, and wave-like tunnelling between branches, on forces from r²SCAN+U", "program": "The DFT code, phono3py 4.13 and FourPhonon 1.3, with our own scripts for the force constants", "known_error": "In our test of r²SCAN near 300 K on 44 crystals that are bonded in three dimensions, it lay typically 13% above single crystals' measured values and 50% above polycrystals', and one in ten was off by a factor of 2. None of those was a metal or a magnet, or held hydrogen."}, "notes": ["The crystal is taken as perfectly ordered, and any mixing of its elements on one kind of site, as in a solid solution, would usually lower the conductivity, and greatly if their masses differ widely.", "The conductivity is a mean over directions, for the perfect lattice as it is at 0 K, whether or not that survives to this temperature.", "The force constants were fitted to the forces in 64 randomly displaced supercells, with Born charges found by perturbation theory with PBEsol+U, on the crystal as relaxed in that, with a U of 3.9 eV on Mn.", "The strongest bonds set the cubic forces' share, which says little of a loosely held atom.", "The carriers' medians are weighted by the heat that each mode carries, and that of the free path needn't be the product of the other two. These medians follow whichever modes still carry the heat, so more scattering can raise them.", "Branches are counted from the lowest at each wavevector.", "The phonons' mesh has 270 wavevectors, and a listed mode's share of the heat is that of all its equivalent wavevectors together. The modes nearest Γ also stand for the longer waves that the mesh misses, so their shares, and those of the lowest frequencies, depend on the mesh.", "Tunnelling between branches is in the conductivity, and is left out of the shares of the heat and of the medians.", "An element's sites are numbered in the order in which the structure lists them.", "The heat capacity and the diffusivity too are the vibrations' alone.", "Wavevectors q are in the reciprocal axes of the conventional cell. After ≡ comes the shortest equivalent one.", "The remaining notes are on the crystal's structure and ground state.", "In our tests on oxides, the gap in r²SCAN with a U missed measured ones by 0.5 eV on average, and was about as often too wide as too narrow.", "r²SCAN+U can choose the wrong magnetic order, or give one to a crystal that really has none."], "caution": "The crystal's structure or ground state is in some doubt; see the notes after the results.", "structure": {"cell": {"a": 7.867, "b": 13.531, "c": 4.751}, "sites": [["Gd", "4a", 0.25, 0, 0], ["Mn", "4e", 0.25, 0.25, 0], ["Ge", "8m", 0, 0.137, 0.4802], ["O", "4g", 0, 0.25, 0.685], ["O", "8m", 0, 0.0468, 0.7391], ["O", "16o", 0.1726, 0.1459, 0.2421]], "relaxed_in": "r²SCAN+U (U = 1.7 eV on Mn)", "starting_structure": "a calculated one from the Materials Project"}, "values": {"conductivity_W_per_m_K": 7.1, "conductivity_by_axis_W_per_m_K": {"a": 6.3, "b": 6.4, "c": 8.7}, "isotopically_pure_conductivity_W_per_m_K": 7.2, "conductivity_in_100_nm_grains_W_per_m_K": 4.5, "conductivity_by_axis_within_one_100_nm_grain_W_per_m_K": {"a": 4.1, "b": 3.9, "c": 5.4}, "frequency_below_which_heat_is_carried_in_100_nm_grains_cm-1": {"50%": 83, "90%": 298}, "percent_of_heat_by_the_lowest_three_branches_in_100_nm_grains": 59, "lattice_thermal_diffusivity_mm2_per_s": 2.7, "isochoric_heat_capacity_MJ_per_m3_K": 2.65, "heat_carriers": {"median_free_path_nm": 50, "median_speed_km_per_s": 3.0, "median_lifetime_ps": 16, "percent_of_heat_capacity_that_carries_half_the_heat": 0.67}, "frequency_below_which_heat_is_carried_cm-1": {"50%": 65, "90%": 211}, "percent_of_heat_by_frequency_cm-1": {"0 to 50": 31, "50 to 100": 45, "100 to 150": 9, "150 to 200": 4, "200 to 250": 2, "250 to 300": 2, "300 to 350": 1, "over 350": 5}, "percent_of_heat_by_branch": {"1": 24, "2": 26, "3": 23, "4": 3, "5": 2, "6": 2, "7 to 66": 19}, "modes_that_carry_the_most_heat": [{"branch": 3, "at": "q = (0, 0, 1/9)", "equivalent_wavevectors": 2, "frequency_cm-1": 50, "speed_km_per_s": 6.2, "lifetime_ps": 39, "percent_of_heat": 4.7}, {"branch": 1, "at": "q = (1/5, 0, 1/9)", "equivalent_wavevectors": 4, "frequency_cm-1": 35, "speed_km_per_s": 2.9, "lifetime_ps": 84, "percent_of_heat": 4.1}, {"branch": 3, "at": "q = (0, 1/3, 1/9)", "equivalent_wavevectors": 4, "frequency_cm-1": 76, "speed_km_per_s": 6.1, "lifetime_ps": 18, "percent_of_heat": 3.7}, {"branch": 2, "at": "q = (0, 0, 1/9)", "equivalent_wavevectors": 2, "frequency_cm-1": 31, "speed_km_per_s": 3.9, "lifetime_ps": 77, "percent_of_heat": 3.6}, {"branch": 1, "at": "q = (1/5, 0, 0)", "equivalent_wavevectors": 2, "frequency_cm-1": 28, "speed_km_per_s": 3.2, "lifetime_ps": 89, "percent_of_heat": 3.2}, {"branch": 2, "at": "q = (0, 1/3, 0)", "equivalent_wavevectors": 2, "frequency_cm-1": 32, "speed_km_per_s": 3.9, "lifetime_ps": 63, "percent_of_heat": 3.1}, {"branch": 3, "at": "q = (0, 1/3, 0)", "equivalent_wavevectors": 2, "frequency_cm-1": 53, "speed_km_per_s": 6.0, "lifetime_ps": 25, "percent_of_heat": 3.0}, {"branch": 1, "at": "q = (0, 1/3, 0)", "equivalent_wavevectors": 2, "frequency_cm-1": 27, "speed_km_per_s": 3.2, "lifetime_ps": 79, "percent_of_heat": 2.6}], "heat_capacity_weighted_anharmonic_linewidth_percent_of_frequency": 1.3, "cubic_forces_at_classical_thermal_displacements_percent_of_harmonic": 14, "four_phonon_percent_of_heat_carrying_phonons_scattering": 5, "tunnelling_percent_of_conductivity": 5}, "ground_state": {"method": "r²SCAN+U", "program": "dft", "energy_above_hull_meV_per_atom": 0, "magnetic_order": "antiferromagnetic", "kind_of_order_is_decided_in_this_method": false}, "notes_on_the_results": {"notes": ["The forces are those of the antiferromagnetic state that was calculated, at 0 K. Its spins or orbitals then have less symmetry than the crystal, so the fit averages the force constants over their domains, and misses the harmonic forces by 0.5%. Heat that the spins carry is left out, and so is their scattering of phonons. That scattering would lower the lattice's part, above all where the spins are disordered. In our test at 300 K, MnF₂, MnO and MnTe, and NiO and Fe₂O₃ with a U, came out at 0.7 to 1.4 times their measured conductivities, but Cr₂O₃ at 3.4 times.", "The conductivity would be 7% higher without four-phonon scattering, and unchanged in the relaxation-time approximation.", "Our own correction for the longest sound waves, which phono3py's mesh samples poorly, gives 17% of the conductivity.", "The grains' walls are taken to scatter every phonon. The conductivity in grains includes 0.36 W/(m K) of tunnelling, which was calculated again with the walls' scattering added to the modes' widths. The values by axis within one grain include tunnelling.", "Tunnelling isn't calculated again for the mean values without four-phonon scattering and with one isotope of each element, but is held at 0.36 W/(m K).", "By the fitted force constants, the lowest optical mode at Γ is 90 cm⁻¹, with 74% of its kinetic energy on Mn and 16% on O (14% on O3); and the lowest mode of the waves that double the cell, at q = (1, 0, 1/2) ≡ (0, 1, 1/2), is 65 cm⁻¹, with 55% of its kinetic energy on Ge, 32% on Gd and 13% on O. A mode can be low because its atoms are heavy, so these shares needn't show which atom is held most loosely.", "A separate calculation of its harmonic spectrum, by frozen waves, found no imaginary mode at its own wavevectors.", "The remaining notes are on the crystal's structure and ground state.", "The magnetic order is undecided, since the lowest states are too close to rank with confidence."]}, "run_times": {"this_property": ["Drawing of randomly displaced supercells: 2 s on 4 vCPUs (Intel Xeon).", "r²SCAN+U single point, 68 runs (spin-polarised): from 12 s (88 atoms, 2 k-points) to 89 s (110 atoms, 9 k-points) on 16 vCPUs (AMD EPYC), summing to 37 min.", "PBEsol+U single point, 4 runs (22 atoms, spin-polarised): from 16 s (24 k-points, light settings) to 34 s (45 k-points) on 4 vCPUs (AMD EPYC), summing to 95 s.", "PBEsol+U single point (22 atoms, 150 k-points, spin-polarised): 26 s on 16 vCPUs (AMD EPYC).", "PBEsol+U search for the lowest filling of the orbitals, 2 runs (22 atoms, 12 k-points, spin-polarised, light settings): 17 to 18 s each on 4 vCPUs (AMD EPYC).", "PBEsol+U relaxation (22 atoms, 45 k-points, spin-polarised, 6 steps): 21 s on 16 vCPUs (AMD EPYC).", "PBEsol+U single point with band energies, 3 runs (22 atoms, 150 k-points, spin-polarised): from 32 s (bands at 20 k-points) to 45 s (bands at 94 k-points) on 16 vCPUs (AMD EPYC), summing to 1.9 min.", "PBEsol+U DFPT permittivity and Born charges with their ground state (22 atoms, 60 k-points, further k-points of its own for the field's response, spin-polarised): 98 s on 16 vCPUs (AMD EPYC).", "phono3py and FourPhonon, phonon Boltzmann transport with three-phonon scattering and randomly sampled four-phonon processes, after a fit of force constants to given forces (22 atoms, 270 three-phonon q-points): 3.6 min on 16 vCPUs (Intel Xeon).", "Together these used 12 vCPU-hours."]}}